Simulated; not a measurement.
{"formula": "C11H9NO2", "space_group": "P-1", "property": "band gap", "method": {"name": "HSE06, without phonons or spin–orbit coupling, but for the values that name the coupling", "program": "dft", "known_error": ""}, "notes": ["HSE06's band edges were sought on its k-mesh, at points where the ground state's bands lie at or near their edges, and where its own levels pointed to a narrower gap. So a place that symmetry doesn't fix is usually taken from those bands, and is only rough.", "Coordinates of k are in the reciprocal axes of the conventional cell."], "structure": {"cell": {"a": 5.803, "b": 7.298, "c": 10.466, "alpha": 100.73, "beta": 97.68, "gamma": 100.92}, "sites": [["C", "2i", -0.0333, 0.1206, 0.1697], ["C", "2i", -0.0175, 0.0729, 0.293], ["C", "2i", 0.0726, 0.6414, 0.245], ["C", "2i", 0.1646, 0.2279, 0.1353], ["C", "2i", 0.1938, 0.1342, 0.383], ["C", "2i", 0.3178, 0.6962, 0.4353], ["C", "2i", 0.32, 0.7258, 0.2355], ["C", "2i", 0.3758, 0.6902, 0.5637], ["C", "2i", 0.3944, 0.7648, 0.1123], ["C", "2i", 0.3783, 0.2865, 0.2241], ["C", "2i", 0.3961, 0.2421, 0.3499], ["H", "2i", 0.1717, 1.0128, 0.6814], ["H", "2i", 0.2, 0.926, 0.8994], ["H", "2i", 0.151, 0.2672, 0.04], ["H", "2i", 0.2059, 0.0989, 0.4793], ["H", "2i", 0.2303, 0.6225, 0.6059], ["H", "2i", 0.2827, 0.6619, 0.027], ["H", "2i", 0.3723, 0.9078, 0.1027], ["H", "2i", 0.419, 0.241, 0.8859], ["H", "2i", 0.466, 0.6296, 0.8016], ["O", "2i", 0.0816, 0.6249, 0.3736], ["O", "2i", 0.1087, 0.4081, 0.8361], ["N", "2i", 0.4576, 0.7571, 0.3497]], "relaxed_in": "r²SCAN+rVV10", "starting_structure": "a measured one from the Crystallography Open Database"}, "values": {"band_gap_eV": 2.46, "gap_type": "indirect", "valence_top_at": "near k = (−0.18, 0.28, 0.09)", "conduction_bottom_at": "zone-boundary point k = (0.5, 0, 0)", "least_direct_gap_eV": 2.58, "least_direct_gap_at": "zone-boundary point k = (0.5, 0, −0.5)", "band_gap_with_spin_orbit_eV": 2.46}, "ground_state": {"method": "r²SCAN+rVV10", "program": "dft", "energy_above_hull_meV_per_atom": 225, "band_gap_eV": 1.84, "magnetic_order": "none"}, "notes_on_the_results": {"notes": ["Spin–orbit coupling doesn't change the gap in r²SCAN on this structure, and so is taken not to change HSE06's.", "The remaining notes are on the crystal's structure and ground state.", "Its volume ends 7% smaller than in the measured structure from which it began. The calculation leaves out thermal and zero-point expansion."]}, "run_times": {"this_property": ["HSE06 single point with band energies (46 atoms, 24 k-points, bands at 5 k-points): 26 s on 16 vCPUs (AMD EPYC).", "r²SCAN single point, 2 runs (46 atoms): 6 s (24 k-points) and 14 s (105 k-points) on 16 vCPUs (AMD EPYC).", "r²SCAN single point with band energies, 3 runs (46 atoms, 24 k-points): from 7 s (bands at 17 k-points) to 18 s (bands at 118 k-points) on 16 vCPUs (AMD EPYC), summing to 42 s.", "r²SCAN+SOC single point with band energies (46 atoms, 24 k-points, with a search for the band edges over many further k-points): 15 s on 16 vCPUs (AMD EPYC).", "Together these used 27 vCPU-minutes.", "Of these, the runs added for a study of the band edges with spin–orbit coupling (methods run: r²SCAN, r²SCAN+SOC) used 21 vCPU-minutes.", "A calculation may also rest on runs that weren't added for it."]}}